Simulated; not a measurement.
{"formula": "Rb2Tl2Te2S", "space_group": "C2/m", "property": "orbital make-up of the electronic states", "method": {"name": "r²SCAN+rVV10, with Löwdin's projections of the states", "program": "our DFT code", "known_error": "In our tests on 61 crystals, our DFT code and VASP agreed within 0.05 eV on a centre and 1 point on a share nine times in ten, but another choice of orbitals often changes a share by 10 to 60% of itself, and typically moves a centre by 0.1 eV, or by 0.3 for an early metal's d and 0.7 for a metal's p."}, "notes": ["Our DFT code projects the states on free atoms' orbitals, made orthogonal by Löwdin's method, and our own script averages over energy, so counts and shares are approximate.", "A shell's centre is the mean energy of the middle 80% of its filled states, over all its element's atoms, and its marks are the means around their 10% and 90% points. Its count includes its share of the bonds, so a formally empty shell has one too.", "Energies are from the Fermi level, and states are counted down to −17 eV. A shell may have gaps between its marks, so its centre is a mean and needn't be a level. Weight in a distant band can pull a mark far out, and the centre too.", "Densities of states are of both spins, and are converged to about 5%, except beside narrow peaks and in dips. Those at the Fermi level are averaged over about 0.1 eV, so beside a steep edge they take in its tail.", "The empty d shell of Rb isn't projected on, though those of Ca, Sr and Ba are. So the other atoms' figures take in part of that weight, and can read up to about a fifth higher than they would beside one of those three.", "The rest of the states lies in shells that aren't named, such as most elements' outer s, or in no orbital, as between the atoms. Most metals' empty p shells aren't projected on, so their neighbours' counts and shares take in part of that weight.", "These states are calculated without spin–orbit coupling, which would split Rb 4p, Te 5p and Tl 6p."], "structure": {"cell": {"a": 15.858, "b": 4.701, "c": 8.69, "beta": 124.41}, "sites": [["Rb", "4i", 0.4521, 0, 0.2088], ["Tl", "4i", 0.1914, 0, 0.2887], ["Te", "4i", 0.1652, 0, 0.6255], ["S", "2a", 0, 0, 0]], "relaxed_in": "r²SCAN+rVV10", "starting_structure": "a calculated one from the Alexandria database"}, "values": {"filled_shells": {"Rb 4p": {"electrons_per_atom": 6.0, "centre_eV": -11.54, "lower_mark_eV": -11.7, "upper_mark_eV": -11.2}, "Tl 6s": {"electrons_per_atom": 1.6, "centre_eV": -5.56, "lower_mark_eV": -8.7, "upper_mark_eV": -0.8}, "Tl 6p": {"electrons_per_atom": 1.4, "centre_eV": null, "lower_mark_eV": null, "upper_mark_eV": -1.6}, "Te 5s": {"electrons_per_atom": 1.8, "centre_eV": -10.77, "lower_mark_eV": -12.1, "upper_mark_eV": -8.4}, "Te 5p": {"electrons_per_atom": 4.6, "centre_eV": -2.0, "lower_mark_eV": -4.4, "upper_mark_eV": -0.7}, "S 3p": {"electrons_per_atom": 4.9, "centre_eV": -2.21, "lower_mark_eV": -5.0, "upper_mark_eV": -1.5}}, "states_at_the_fermi_level_per_eV_per_atom": 0.061, "mean_states_per_eV_per_atom_in_ranges_from_the_fermi_level": {"−1.5 to 0 eV": 0.39, "−0.3 to 0 eV": 0.23, "0 to 0.3 eV": 0.069, "0 to 1.5 eV": 0.19}, "shares_at_the_fermi_level_percent": {"Te 5p": 59, "Tl 6s": 24, "Tl 6p": 7, "S 3p": 3, "Te 5s": 1, "the rest": 6}, "states_at_the_fermi_level_per_eV_per_atom_of_its_element": {"Tl 6s": 0.051, "Tl 6p": 0.014, "Te 5s": 0.002, "Te 5p": 0.13, "S 3p": 0.015}}, "ground_state": {"method": "r²SCAN+rVV10", "program": "our DFT code", "energy_above_hull_meV_per_atom": 49, "magnetic_order": "none"}, "notes_on_the_results": {"notes": ["Part of Tl 6p lies far down, among the s bands, which pull its lower mark down to −11.6 eV, and can pull its centre too, which comes out at −4.31 eV, so neither is given as a value.", "Within 1.5 eV of the Fermi level the density of states, per eV and atom and averaged over about 0.1 eV, is highest (1.60) at the lower end of that range. Within 1.5 eV of the Fermi level it is lowest (0.000) at the upper end of that range."]}, "run_times": {"this_property": ["Our DFT code, r²SCAN+rVV10 single point with density of states (7 atoms, 7×7×7 k-mesh, 16×16×16 k-mesh for the density of states): 55 s on 16 vCPUs (AMD EPYC)."]}}